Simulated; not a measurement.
{"formula": "InAlTe3", "space_group": "Cc", "property": "effective masses", "method": {"name": "r²SCAN+rVV10 without spin–orbit coupling or phonons, as the bare bands' conductivity masses, averaged over each edge's carriers at 300 K", "program": "The DFT code and BoltzTraP2 26.3.1", "known_error": "In our tests against HSE06 with spin–orbit coupling, r²SCAN's mean masses were 8% off for the electrons of 12 semiconductors and 13% off for the holes of nine, which were mostly too light."}, "notes": ["A carrier's mass is the harmonic mean over directions.", "The distance to the next band is the least at one k-point, among the states within 0.1 eV of the edge.", "Spin–orbit coupling on its heavy atoms can change the masses markedly.", "Coordinates of k are in the reciprocal axes of the conventional cell.", "The remaining notes are on the crystal's structure and ground state.", "The gap in r²SCAN+rVV10 is typically 20 to 30% too narrow, by our tests.", "With spin–orbit coupling a gap in r²SCAN+rVV10 is usually too narrow, so it needn't be nearer the real one than the gap without."], "values": {"electron_mass_mₑ": 0.3, "electron_masses_by_direction_mₑ": {"along [101]": 0.2, "along [10−1]": 0.36, "along b": 0.42}, "electron_density_of_states_mass_mₑ": 0.47, "effective_density_of_conduction_states_at_300_K_per_cm3": 8e+18, "conduction_bottom_at": "near k = (0.34, 1, −0.33)", "distance_to_the_next_conduction_band_eV": 0.26, "hole_mass_mₑ": 0.92, "hole_masses_by_direction_mₑ": {"at 2° from c": 0.37, "along b": 2.3, "at 2° from the normal to the bc plane": 7.2}, "hole_density_of_states_mass_mₑ": 3.8, "effective_density_of_valence_states_at_300_K_per_cm3": 1.8e+20, "valence_top_at": "Γ", "distance_to_the_next_valence_band_eV": 0.11}, "structure": {"cell": {"a": 7.405, "b": 13.027, "c": 7.349, "beta": 106.73}, "sites": [["In", "4a", 0, 0.2481, 0], ["Al", "4a", 0.0296, 0.4167, 0.5079], ["Te", "4a", 0.3629, 0.0712, 0.6335], ["Te", "4a", 0.3873, 0.4259, 0.6466], ["Te", "4a", 0.4001, 0.2603, 0.0996]], "relaxed_in": "r²SCAN+rVV10", "starting_structure": "a calculated one, made by putting other elements into a structure from the Materials Project or the Crystallography Open Database and relaxing it with the learned potential PET-OMat"}, "ground_state": {"method": "r²SCAN+rVV10", "program": "dft", "energy_above_hull_meV_per_atom": 0, "magnetic_order": "none"}, "run_times": {"this_property": ["r²SCAN+rVV10 single point with band energies, 6 runs (10 atoms, 3×3×3 k-mesh): from 11 s (bands at 43 k-points) to 28 s (bands at 320 k-points) on 16 vCPUs (AMD EPYC), summing to 2.1 min.", "r²SCAN+rVV10 single point with band energies (10 atoms, 3×3×3 k-mesh, bands at 2 k-points): 10 s on 4 vCPUs (AMD EPYC).", "BoltzTraP2, band interpolation and Boltzmann transport (10 atoms, 4 bands, 606 irreducible k-points): 38 s on 4 vCPUs (Intel Xeon).", "Together these used 37 vCPU-minutes."]}}